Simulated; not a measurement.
{"formula": "MoPd2Ge3", "space_group": "Pmc2_1", "property": "relaxed structure and formation energy", "method": {"name": "r²SCAN", "program": "dft", "known_error": "On alloys and other crystals with few anions or none in our tests, it missed measured formation enthalpies by 0.05 eV per atom and volumes by 1.5% on average. Its competing phases and elements may have used any of our builds. Put on one zero, their energies agreed within 0.13 meV per atom in nine of ten, but about one magnetic run in fifty ended in another state."}, "notes": ["A learned potential took the relaxation's first steps, and DFT finished it. No distortion of lower symmetry was looked for, except any that an order of spins or orbitals brings, so the crystal may be unstable against one.", "The hull is built from a list of measured and predicted phases of these elements, in the same method. Most of those were relaxed by a learned potential and then loosely by DFT, which in a few left the potential's cell as it was.", "In our tests the cohesive energies of 22 transition metals missed by 0.4 eV per atom on average, and a compound carries its elements' errors in proportion.", "The states at the Fermi level are averaged over about 0.1 eV.", "A label such as Pd1 counts that element's sites, in the structure's order.", "The formation energy is relative to bcc Mo, fcc Pd (ferromagnetic in r²SCAN, unlike the real metal; the moments lower that metal by about 10 meV per Pd atom) and diamond Ge.", "Our list of phases has no other structure of this formula, so none was compared."], "values": {"formation_energy_eV_per_atom": -0.323, "energy_above_hull_meV_per_atom": 10, "cohesive_energy_eV_per_atom": 4.57, "band_gap_eV": 0.0, "states_at_fermi_level_per_eV_per_atom": 0.29, "unenhanced_sommerfeld_coefficient_mJ_per_K2_per_mol_of_atoms": 0.69, "density_g_per_cm3": 9.23, "volume_Å3_per_atom": 15.79, "magnetic_order": "none", "dimensions_of_bonding": 3, "is_polar": true, "nearest_neighbours_Å": {"Pd–Ge": 2.47, "Mo–Ge": 2.57}, "neighbours": {"Mo": "7 Ge (4 at 2.57, 2 at 2.63 and 1 at 2.73 Å) and 3 Pd (2 at 2.98 and 1 at 3.01 Å)", "Pd1": "5 Ge (1 at 2.47, 2 at 2.50 and 2 at 2.58 Å), 2 Pd at 2.97 Å and 3 Mo (2 at 2.98 and 1 at 3.01 Å)", "Pd2": "6 Ge at 2.52 to 2.66 Å and 4 Pd (2 at 2.92 and 2 at 2.97 Å)", "Ge1": "5 Pd (1 at 2.47, 2 at 2.55 and 2 at 2.66 Å), 1 Mo at 2.73 Å and 2 Ge at 2.84 Å", "Ge2": "2 Pd at 2.50 Å and 4 Mo at 2.57 Å", "Ge3": "4 Pd (1 at 2.52, 2 at 2.58 and 1 at 2.64 Å), 2 Mo at 2.63 Å and 2 Ge at 2.84 Å"}, "shortest_distances_of_other_pairs_Å": {"Mo–Mo": 3.47}, "lowest_mixture_of_other_formulas": [{"formula": "MoGe2", "space_group": "Pnma", "share_of_atoms": 0.5, "formation_energy_eV_per_atom": -0.144, "structure_is_from": "the Materials Project"}, {"formula": "Pd2Ge", "space_group": "P-62m", "share_of_atoms": 0.5, "formation_energy_eV_per_atom": -0.522, "structure_is_from": "the Materials Project"}], "energy_above_that_mixture_meV_per_atom": 10}, "structure": {"cell": {"a": 3.546, "b": 9.432, "c": 5.666}, "sites": [["Mo", "2a", 0, 0.1059, 0], ["Pd", "2a", 0, 0.21, 0.4971], ["Pd", "2b", 0.5, 0.462, 0.5119], ["Ge", "2a", 0, 0.3772, 0.8322], ["Ge", "2b", 0.5, 0.0591, 0.682], ["Ge", "2b", 0.5, 0.279, 0.1877]], "relaxed_in": "r²SCAN", "before_relaxation": {"source": "a calculated one from the Alexandria database", "space_group": "Pmc2_1", "cell": {"a": 3.59, "b": 9.484, "c": 5.698}, "sites": [["Mo", "2a", 0, 0.1056, 0], ["Pd", "2a", 0, 0.2089, 0.4964], ["Pd", "2b", 0.5, 0.4606, 0.5138], ["Ge", "2a", 0, 0.3778, 0.8328], ["Ge", "2b", 0.5, 0.058, 0.6839], ["Ge", "2b", 0.5, 0.2784, 0.1877]]}}, "notes_on_the_results": {"notes": ["No lower state came from starting with parallel or opposed spins.", "Its electrons could fill whole bands, but these overlap the next by at least 1.56 eV."]}, "run_times": {"relaxation_and_ground_state": ["The learned potential PET-MAD, first guess at the structure, which DFT may not use (12 atoms): 15 s on 4 vCPUs (Intel Xeon).", "r²SCAN single point, 7 runs (12 atoms): from 14 s (160 k-points, light settings) to 49 s (462 k-points) on 4 vCPUs (AMD EPYC), summing to 3.3 min.", "r²SCAN single point, 5 runs (spin-polarised, light settings): from 13 s (12 atoms, 160 k-points) to 29 s (24 atoms, 80 k-points) on 16 vCPUs (AMD EPYC), summing to 1.9 min.", "r²SCAN relaxation (12 atoms, 192 k-points, 7 steps): 18 s on 16 vCPUs (AMD EPYC).", "r²SCAN single point with band energies (12 atoms, 240 k-points, bands at 219 k-points): 25 s on 16 vCPUs (AMD EPYC).", "Together these used 56 vCPU-minutes."]}}